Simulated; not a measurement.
{"formula": "BiTeS", "space_group": "C2/m", "property": "surface energy and work function", "of": {"face": "(0 0 1)", "termination": "Bi, with TeS at 0.13 Å beneath it as cut"}, "method": {"name": "r²SCAN+rVV10 on a slab", "program": "dft", "known_error": "In our r²SCAN tests, work functions were 0.2 eV too low on average and up to 0.7 (37 faces of 16 crystals), and five elements' mean surface energies within 21% of measurement; compounds' are untested."}, "notes": ["The surface stress is rough: in our test on one face of a metal, it went from 0.8 to 1.9 N/m with the mesh and the thickness.", "The cut breaks 3.1 Te–Te (3.12 Å) bonds per nm², for the two new faces together.", "The slab is bare and stoichiometric. A learned potential (PET-OMat) chose its cut and starting positions, from which r²SCAN+rVV10 relaxed it, with its middle held. A reconstruction may have been missed, and no other thickness was tried.", "The values leave out spin–orbit coupling."], "caution": "Some of these results are doubtful; see the notes after them.", "values": {"surface_energy_J_per_m2": 0.29, "work_function_eV": null, "tensile_surface_stress_averaged_over_directions_N_per_m": 0.0, "outer_atoms_move_out_from_slab_middle_A": {"Bi": -0.16}}, "structure": {"cell": {"a": 15.265, "b": 4.265, "c": 5.859, "beta": 107.04}, "sites": [["Bi", "4i", 0.1609, 0, 0.2548], ["Te", "4i", 0.4887, 0, 0.7268], ["S", "4i", 0.214, 0, 0.7155]], "relaxed_in": "r²SCAN+rVV10", "starting_structure": "a calculated one from the Alexandria database", "slab": {"atoms": 18, "thickness_A": 16.8, "surface_cell": {"a": 4.26, "b": 7.92, "gamma": 74.4}}}, "ground_state": {"method": "r²SCAN+rVV10", "program": "dft", "energy_above_hull_meV_per_atom": 53, "magnetic_order": "none"}, "notes_on_the_results": {"notes": ["The crystal has next to no gap, but the slab has one of 0.37 eV, and its Fermi level is taken at the middle of that. So its levels are unreliable, and aren't given as values.", "The atoms of so soft a crystal can stay where the learned potential left them, with forces under the limit, so the outer atoms' moves are unsure.", "The remaining notes are on the crystal's structure and ground state.", "The ground state's bands, in r²SCAN+rVV10, touch or overlap only slightly, and that functional can close a real gap.", "Spin–orbit coupling takes the ground state's density of states at the Fermi level from 0.05 to 0.07 per eV per atom."]}, "run_times": {"this_property": ["The learned potential PET-OMat, first guess at the structure, which DFT may not use (6 atoms): 10 s on 4 vCPUs (AMD EPYC).", "The learned potential PET-OMat, screening and relaxations of candidate slabs, 3 runs (at most 112 atoms): from 29 s (1 face) to 3.0 min (14 faces) on 16 vCPUs (AMD EPYC), summing to 4.7 min.", "r²SCAN+rVV10 relaxation in a fixed cell, 3 runs (cell with vacuum): from 34 s (18 atoms, 45 k-points, 6 steps) to 55 s (30 atoms, 27 k-points, 7 steps) on 16 vCPUs (AMD EPYC), summing to 2.3 min.", "r²SCAN+rVV10 single point, 6 runs: from 21 s (6 atoms, 1,183 k-points) to 55 s (30 atoms, 52 k-points, cell with vacuum) on 16 vCPUs (AMD EPYC), summing to 3.0 min.", "r²SCAN+rVV10 single point with band energies, 2 runs (18 atoms, 91 k-points, bands at 32 k-points, cell with vacuum): 44 to 48 s each on 16 vCPUs (AMD EPYC).", "Together these used 3.1 vCPU-hours.", "These runs were for 3 cuts of its faces together."]}}